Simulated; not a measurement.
{"formula": "Ba2ScUO6", "space_group": "Fm-3m", "property": "refractive index and optical absorption", "method": {"name": "r²SCAN+U by independent particles, moved to HSE06's gap, without excitons, local fields, phonons or spin–orbit coupling", "program": "dft", "known_error": "We have no test on magnets, and in our tests on 54 other crystals with direct gaps over 1.2 eV, it missed the refractive index measured below the gap by 3% on average."}, "notes": ["In a magnet one shift for all transitions is crude, and those within an ion's own shell, which colour many such crystals, are missing. With uranium, spin–orbit coupling could lower the edge by anything from almost nothing to about 1.2 eV, and no value from this spectrum is corrected for that. If p, d or f levels of uranium form a band edge, spin–orbit coupling mixes them, which can brighten a weak or forbidden transition, though not one that parity forbids. r²SCAN+U misplaces the f levels of uranium, so the transitions from or to them are unreliable.", "Spin–orbit coupling, which is left out, splits a partly filled f shell, and may change the gap and this spectrum markedly.", "The onsets share the error of HSE06's gap. We have no test on such magnets, and in our tests on four magnetic dioxides of actinides HSE06 missed the measured gap by 0.3 eV on average.", "The remaining notes are on the crystal's structure and ground state.", "The ground state's moments on uranium are the spins alone, without the orbital moments that spin–orbit coupling brings. The real moments on uranium, and their order, may be quite different, or they may vanish.", "In our tests on UO₂, CeO₂ and CeF₃, the gap in r²SCAN+U was about 1 to 3 eV too narrow (against the measured gaps in Chen and Kaltsoyannis, J. Phys. Chem. C 126, 11426, 2022; Lukens et al., Chemical Science, 2023; and Itoh et al., Journal of Luminescence, 2009).", "With spin–orbit coupling a gap in r²SCAN+U is usually too narrow, so it needn't be nearer the real one than the gap without.", "r²SCAN+U can choose the wrong magnetic order, or give one to a crystal that really has none."], "caution": "The crystal's structure or ground state is in some doubt; see the notes after the results.", "structure": {"cell": {"a": 8.514}, "sites": [["Ba", "8c", 0.25, 0.25, 0.25], ["Sc", "4a", 0, 0, 0], ["U", "4b", 0.5, 0.5, 0.5], ["O", "24e", 0.2478, 0, 0]], "relaxed_in": "r²SCAN+U (U = 1 eV on uranium)", "starting_structure": "a calculated one from the Materials Project"}, "values": {"refractive_index_at_long_wavelengths": 2.02, "electronic_permittivity": 4.1, "refractive_index_at_589_nm": 2.06, "abbe_number": 36, "onset_of_direct_absorption_at_1_per_μm_eV": 5.43, "onset_above_band_gap_eV": 1.4, "onset_of_direct_absorption_at_10_per_μm_eV": 5.53, "direct_absorption_at_589_nm_per_μm": 0, "efficiency_of_an_ideal_solar_cell_0.5_μm_thick_by_direct_absorption_percent": 0.0}, "ground_state": {"method": "r²SCAN+U", "program": "dft", "energy_above_hull_meV_per_atom": 0, "magnetic_order": "antiferromagnetic", "kind_of_order_is_decided_in_this_method": false}, "notes_on_the_results": {"notes": ["Every transition is moved up by 1.22 eV, which makes the least direct gap 4.04 eV, as in HSE06. That is also its band gap, to within 0.02 eV.", "The transition across r²SCAN+U's least direct gap is forbidden or nearly so: its Kane energy 2|p|²/m is under 0.01 eV. The first transition at that point whose mean Kane energy is 1 eV or more lies 1.87 eV higher.", "Direct absorption that is under 1 per μm, but can still matter in a thick piece, begins at the least direct gap of 4.04 eV.", "The polarisations' onsets lie close together: their spread, from where one reaches 1 per μm to where all do, is 0.01 eV.", "Up to 11 eV, the mean ε₂, smoothed by 0.1 eV, has peaks of 3.2 at 5.9 eV, 6.6 at 8.7 eV and 5.7 at 9.8 eV.", "The remaining notes are on the crystal's structure and ground state.", "One compound that might be among its lowest competing phases, Ba₁₇U₁₁O₄₂ (from the Materials Project, space group P-1, with 70 atoms in its primitive cell), went uncalculated, so the energy above the hull may be too low.", "The magnetic order is undecided, since the lowest states are too close to rank with confidence.", "The gap depends on the order: in r²SCAN+U and on the same k-points, another state, with a net moment of 1.0 μB per formula unit, has a gap that is 0.05 eV narrower."]}, "run_times": {"this_property": ["HSE06 single point with band energies, 2 runs (20 atoms, 36 k-points, bands at 3 k-points, spin-polarised): 3.4 min each on 16 vCPUs (AMD EPYC).", "PBEsol+U single point, 2 runs (20 atoms, 16 k-points, spin-polarised): 16 to 17 s each on 4 vCPUs (Intel Xeon).", "PBEsol+U search for the lowest filling of the orbitals (20 atoms, 16 k-points, spin-polarised, light settings): 30 s on 4 vCPUs (AMD EPYC).", "r²SCAN+U single point with independent-particle optics, 2 runs (20 atoms, 108 k-points, spin-polarised): 40 s (1 k-point for the optics, 87 empty bands) and 10 min (119 empty bands, k·p interpolation between the k-points) on 16 vCPUs (AMD EPYC).", "Together these used 4.8 vCPU-hours."]}}